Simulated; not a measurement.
{"property": "XPS core-level shifts at a defect", "host": "rutile SnO₂", "formula": "SnO2", "space_group": "P4_2/mnm", "defect": "Pd on a site of Sn", "symbol": "Pd_Sn(0)", "charge": 0, "series": ["Core-level shifts of the host's atoms around a guest on a site of Sn in rutile SnO₂"], "method": "Every value is calculated by DFT, and not measured, in the plane-wave PAW program VASP 6.6.1. The cell has 120 sites, on a lattice from r²SCAN in our DFT code, with one mean-value k-point, a cutoff of 410 eV and the PAW files O, Pd and Sn_d. The start is the lowest state of this charge in an earlier search of many sites, shapes and spins, in r²SCAN and HSE06. Its relaxation is in the meta-GGA r²SCAN, as a closed shell. That state's bonds, charges and core levels are used to choose at most three atoms, within 5.5 Å of the defect. On that structure, r²SCAN, the screened hybrid HSE06 and the GGA PBEsol give each one's binding energy as the difference of two total energies (ΔSCF), without and with a whole core hole. Its electron leaves the cell, the valence electrons relax, and the atoms and the other core electrons are held. The hole has no spin, and there is no spin–orbit coupling. Such an energy holds a constant of the PAW file, so only its shift is given, from a reference in the same supercell. Our own code aligns each cell with the perfect one by its far atoms' core levels, and takes out the potential of a charged defect's images, as Kumagai and Oba's point charges (Phys. Rev. B 89, 195205) in the crystal's calculated static permittivity. Bader charges are from critic2, with the smooth valence density summed in the whole density's basins, so they can differ from all-electron ones. The warm-ups start from neutral atoms' density, which in a charged cell draws a harmless warning from VASP's mixer (BRMIX).", "definitions": "A positive shift is to a higher binding energy. It's that between two peaks of one sample, with one Fermi level, in the limit of few defects. A defect that moves the Fermi level also moves all the peaks together, which isn't counted. A charged defect's own potential is counted, with no screening by free carriers or by a nearby defect of the other sign. The initial-state part is from the Kohn–Sham core level in the ground state, and the screening part is the rest, which is negative where the electrons screen the hole better than at the reference. The final state is the one that an SCF with a closed shell reached, and there are no satellites, widths or intensities. Few atoms lie beside a dilute defect, so a shift doesn't show that its peak could be seen. A small v is a vacancy.", "lab_check": "This method missed its lab check, whose mark was a mean miss of 25%. On 36 shifts of a host's atom with one or two known bonds changed, r²SCAN's mean miss was 0.63 eV, or 56% of the measured shifts' mean size (59% in HSE06 and 52% in PBEsol). Of the 34 that were measured at 0.3 eV or more, it gave 33 the right sign and 1 almost no shift, but it gave the smaller shift of Si–H in silicon the wrong sign. All are lines of O, C, Si, Ge or As, so no metal's line was checked, and none was measured at a lone defect in a bulk crystal. They are of the same bond at a surface, at an interface or in a film, where its strain, screening and charge differ. Our shift was too large in 13 of the 14 where our defect was charged (mostly O–H), and too small in 15 of the 22 where it was neutral. On 6 shifts between two forms of a guest, mostly in heavily doped or implanted samples, r²SCAN's mean miss was 2.55 eV (89%), with every sign right. Most of that miss is from two shifts in SiO₂ between forms of opposite charge, which it made about 2.5 times too large.", "known_error": "In our tests in r²SCAN, a cell about twice as large moved 35 shifts at 16 charged defects by a mean 0.02 eV (1.5% of their mean size) and at most 0.08, and 12 shifts at 6 neutral ones by a mean 0.04 eV (6%) and at most 0.15, at a deep defect in silicon. A cutoff of 600 eV with harder PAW files for the light elements moved 20 shifts by a mean 0.01 eV (0.7%). Like atoms' core levels in the perfect cells differ by up to 0.04 eV, and mostly by under 0.01, so a shift of under 0.1 eV means little. Searching 47 defects again, with three times the random moves, found a state that was over 0.1 eV lower at 5 of their 154 stable charges (3%), all in oxides.", "notes": ["Pd's own line isn't given, as this defect is the reference for Pd's other forms in this crystal."], "lines": [{"line": "O 1s", "atom": "O6", "which": "the O whose bonds the defect changes most, or one of several such, which is on or near a site of its own, 2.0 Å from the nearest part of the defect", "neighbours_in_r²SCAN": "1 Pd at 2.02 Å and 2 Sn at 2.07 Å", "Bader_charge_in_r²SCAN_e": -1.11, "against": "the line of O in the perfect crystal", "shift_eV": {"r²SCAN": -0.13, "HSE06": -0.09, "PBEsol": -0.07}, "agreement_between_methods": "The three methods don't settle the sign, as at least one is within 0.1 eV of zero. They span 0.06 eV.", "parts_in_r²SCAN_eV": {"initial_state": 0.3, "screening": -0.43}, "alignment_and_images_included_in_r²SCAN_eV": -0.08, "reference_sites_in_r²SCAN": [{"neighbours": "3 Sn at 2.06 to 2.07 Å", "Bader_charge_e": -1.29}]}, {"line": "Sn 3d", "atom": "Sn8", "which": "of the Sn at and around the defect, the one with the largest initial-state shift, which is on or near a site of its own, 3.2 Å from the nearest part of the defect", "neighbours_in_r²SCAN": "6 O at 2.05 to 2.07 Å", "Bader_charge_in_r²SCAN_e": 2.57, "against": "the line of Sn in the perfect crystal", "shift_eV": {"r²SCAN": -0.09, "HSE06": -0.08, "PBEsol": -0.1}, "agreement_between_methods": "The three methods agree that it's within 0.1 eV of zero. They span 0.02 eV.", "parts_in_r²SCAN_eV": {"initial_state": -0.04, "screening": -0.05}, "alignment_and_images_included_in_r²SCAN_eV": -0.08, "reference_sites_in_r²SCAN": [{"neighbours": "6 O at 2.06 to 2.07 Å", "Bader_charge_e": 2.58}]}], "structure_in_r²SCAN": {"shape": "One Pd lies on a 6-fold site of Sn, with 6 O at 2.01 to 2.02 Å.", "largest_force_eV_per_Å": 0.03, "nearest_and_most_shifted_atoms": {"columns": "atom, x, y and z (Å from the defect's middle), Bader charge (e), and initial-state shift (eV; O 1s and Sn 3d) from its own site in the perfect crystal, or for one of the defect's own atoms from its reference", "rows": ["Pd1 0.000 0.000 0.000 +1.50 –", "O2 -1.419 -1.420 0.000 -1.12 +0.27", "O3 1.420 1.420 0.000 -1.12 +0.27", "O4 -0.903 0.904 -1.559 -1.11 +0.30", "O5 0.903 -0.904 1.560 -1.11 +0.30", "O6 -0.903 0.904 1.559 -1.11 +0.30", "O7 0.903 -0.905 -1.559 -1.11 +0.30", "Sn8 0.000 0.000 3.184 +2.57 -0.04", "Sn9 0.000 0.000 -3.184 +2.57 -0.04", "O10 3.317 -1.464 0.000 -1.28 -0.02", "O11 -3.317 1.465 0.000 -1.28 -0.02", "O12 -1.463 3.319 0.000 -1.28 +0.00", "O13 1.463 -3.318 0.000 -1.28 +0.00", "Sn14 -2.357 -2.352 -1.600 +2.57 +0.00", "Sn15 2.357 2.352 1.600 +2.57 +0.00", "Sn16 -2.357 -2.352 1.600 +2.57 +0.00", "O17 -3.282 -3.274 0.000 -1.28 +0.05", "O18 3.283 3.274 0.000 -1.28 +0.05"]}, "primitive_cell_Å": ["0.0000 0.0000 3.2007", "4.7596 0.0000 0.0000", "0.0000 4.7596 0.0000"], "supercell_matrix": [[-2, 2, -1], [2, -1, -2], [-2, -2, 1]], "nearest_image_Å": 12.4}, "run_times": ["r²SCAN relaxation in VASP, with core levels and a triplet's single point (120 atoms): 802 s on 16 vCPUs (AMD EPYC).", "r²SCAN relaxation of the perfect cell in VASP, with core levels (120 atoms): 275 s on 16 vCPUs (AMD EPYC).", "r²SCAN single point in VASP, and its Bader charges in critic2, 2 runs (120 atoms): 169 to 207 s each on 16 vCPUs (AMD EPYC, Intel Xeon).", "r²SCAN single points without a core hole and with each, in VASP, from a semilocal warm-up, 3 runs (120 atoms): 376 to 475 s each on 16 vCPUs (AMD EPYC).", "HSE06 single point without a core hole, in VASP, from a semilocal warm-up, 2 runs (120 atoms): 693 to 1,134 s each on 16 vCPUs (AMD EPYC).", "HSE06 single point with a core hole, in VASP, from a semilocal warm-up, 4 runs (120 atoms): 912 to 1,626 s each on 16 vCPUs (AMD EPYC).", "PBEsol single points without a core hole and with each, in VASP, from a semilocal warm-up, 3 runs (120 atoms): 220 to 458 s each on 16 vCPUs (AMD EPYC).", "PBEsol single point without a core hole, in VASP, from a semilocal warm-up (120 atoms): 95 s on 16 vCPUs (Intel Xeon)."]}